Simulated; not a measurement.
{"formula": "LaPd2Si2", "space_group": "I4/mmm", "property": "surface energy and work function", "of": {"face": "(1 0 1)", "termination": "half a plane of La, with Pd at 0.98 Å beneath it as cut"}, "method": {"name": "r²SCAN on a slab", "program": "dft", "known_error": "In our r²SCAN tests, work functions were 0.2 eV too low on average and up to 0.7 (37 faces of 16 crystals), and five elements' mean surface energies within 21% of measurement; compounds' are untested."}, "notes": ["The surface stress is rough: in our test on one face of a metal, it went from 0.8 to 1.9 N/m with the mesh and the thickness.", "The cut leaves half of one plane on each side, and a face that ends in a whole plane can have very different values.", "The cut breaks 17.2 La–Pd (3.28 Å), 17.2 La–Si (3.27 Å), 8.6 Pd–Pd (3.04 Å) and 8.6 Pd–Si (2.50 Å) bonds per nm², for the two new faces together.", "The slab is bare and stoichiometric. A learned potential (PET-OMat) chose its cut and starting positions, from which r²SCAN relaxed it. A reconstruction may have been missed, and no other thickness was tried."], "values": {"surface_energy_J_per_m2": 1.44, "work_function_eV": 2.63, "tensile_surface_stress_averaged_over_directions_N_per_m": 1.2, "outer_atoms_move_out_from_slab_middle_A": {"La": -0.23}}, "structure": {"cell": {"a": 4.293, "c": 9.927}, "sites": [["La", "2a", 0, 0, 0], ["Pd", "4d", 0, 0.5, 0.25], ["Si", "4e", 0, 0, 0.3786]], "relaxed_in": "r²SCAN", "starting_structure": "a calculated one from the Materials Project", "slab": {"atoms": 40, "thickness_A": 15.8, "surface_cell": {"a": 5.82, "b": 8.41, "gamma": 108.4}}}, "ground_state": {"method": "r²SCAN", "program": "dft", "energy_above_hull_meV_per_atom": 0, "magnetic_order": "none"}, "notes_on_the_results": {"notes": ["Another cut of this face gives 1.47 J/m², as the mean of its two sides."]}, "run_times": {"this_property": ["The learned potential PET-OMat, first guess at the structure, which DFT may not use (5 atoms): 10 s on 4 vCPUs (AMD EPYC).", "The learned potential PET-OMat, screening and relaxations of candidate slabs, 4 runs (at most 112 atoms): from 26 s (1 face) to 2.0 min (13 faces) on 16 vCPUs, summing to 3.8 min.", "r²SCAN relaxation in a fixed cell, 5 runs (cell with vacuum): from 14 s (15 atoms, 81 k-points, 5 steps) to 67 s (40 atoms, 35 k-points, 5 steps) on 16 vCPUs (AMD EPYC), summing to 3.5 min.", "r²SCAN single point, 6 runs: from 32 s (10 atoms, 1,274 k-points) to 72 s (40 atoms, 70 k-points, cell with vacuum) on 16 vCPUs (AMD EPYC), summing to 5.2 min.", "r²SCAN single point, 4 runs: from 46 s (5 atoms, 2,873 k-points) to 61 s (5 atoms, 2,275 k-points) on 4 vCPUs (AMD EPYC), summing to 3.5 min.", "Together these used 3.5 vCPU-hours.", "These runs were for 5 cuts of its faces together."]}}